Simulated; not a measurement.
{"formula": "La2PdCuZn4", "space_group": "Amm2", "property": "relaxed structure and formation energy", "method": {"name": "r²SCAN", "program": "dft", "known_error": "On alloys and other crystals with few anions or none in our tests, it missed measured formation enthalpies by 0.05 eV per atom and volumes by 1.5% on average. Its competing phases and elements may have used any of our builds. Put on one zero, their energies agreed within 0.13 meV per atom in nine of ten, but about one magnetic run in fifty ended in another state."}, "notes": ["A learned potential took the relaxation's first steps, and DFT finished it. No distortion of lower symmetry was looked for, except any that an order of spins or orbitals brings, so the crystal may be unstable against one.", "The hull is built from a list of measured and predicted phases of these elements, in the same method. Most of those were relaxed by a learned potential and then loosely by DFT, which in a few left the potential's cell as it was.", "In our tests the cohesive energies of 22 transition metals missed by 0.4 eV per atom on average, and a compound carries its elements' errors in proportion.", "The states at the Fermi level are averaged over about 0.1 eV.", "A label such as La1 counts that element's sites, in the structure's order.", "The formation energy is relative to double hcp La, fcc Pd (ferromagnetic in r²SCAN, unlike the real metal; the moments lower that metal by about 10 meV per Pd atom), fcc Cu and hcp Zn.", "Our list of phases has no other structure of this formula, so none was compared."], "structure": {"cell": {"a": 7.22, "b": 4.36, "c": 9.89}, "sites": [["La", "2a", 0, 0, 0], ["La", "2b", 0.5, 0, 0.1403], ["Pd", "2a", 0, 0, 0.2818], ["Cu", "2b", 0.5, 0, 0.8526], ["Zn", "4c", 0.1951, 0, 0.7159], ["Zn", "4c", 0.3153, 0, 0.4244]], "relaxed_in": "r²SCAN", "before_relaxation": {"source": "a calculated one from the Open Quantum Materials Database", "space_group": "Amm2", "cell": {"a": 7.316, "b": 4.356, "c": 9.946}, "sites": [["La", "2a", 0, 0, 0], ["La", "2b", 0.5, 0, 0.1401], ["Pd", "2a", 0, 0, 0.2833], ["Cu", "2b", 0.5, 0, 0.8511], ["Zn", "4c", 0.196, 0, 0.7144], ["Zn", "4c", 0.3141, 0, 0.4256]]}}, "values": {"formation_energy_eV_per_atom": -0.468, "energy_above_hull_meV_per_atom": 16, "cohesive_energy_eV_per_atom": 3.19, "band_gap_eV": 0.0, "states_at_fermi_level_per_eV_per_atom": 0.4, "unenhanced_sommerfeld_coefficient_mJ_per_K2_per_mol_of_atoms": 0.93, "density_g_per_cm3": 7.57, "volume_Å3_per_atom": 19.46, "magnetic_order": "none", "dimensions_of_bonding": 3, "is_polar": true, "nearest_neighbours_Å": {"Cu–Zn": 2.58, "Pd–Zn": 2.68, "La–Pd": 2.79, "La–Cu": 2.85}, "neighbours": {"La1": "3 Pd (1 at 2.79 and 2 at 3.07 Å), 10 Zn (2 at 3.14, 4 at 3.24 and 4 at 3.36 Å) and 2 La at 3.87 Å", "La2": "3 Cu (1 at 2.85 and 2 at 3.03 Å), 10 Zn (2 at 3.11, 4 at 3.19 and 4 at 3.33 Å), 2 La at 3.87 Å and 2 Pd at 3.87 Å", "Pd": "6 Zn at 2.68 Å and 3 La (1 at 2.79 and 2 at 3.07 Å)", "Cu": "6 Zn (2 at 2.58 and 4 at 2.65 Å) and 3 La (1 at 2.85 and 2 at 3.03 Å)", "Zn1": "1 Cu at 2.58 Å, 2 Pd at 2.68 Å, 4 Zn (1 at 2.82, 1 at 3.01 and 2 at 3.12 Å) and 5 La (1 at 3.14, 2 at 3.19 and 2 at 3.36 Å)", "Zn2": "2 Cu at 2.65 Å, 4 Zn (1 at 2.67, 1 at 3.01 and 2 at 3.12 Å), 1 Pd at 2.68 Å and 5 La (1 at 3.11, 2 at 3.24 and 2 at 3.33 Å)"}, "lowest_mixture_of_other_formulas": [{"formula": "LaCu2Zn3", "space_group": "P6/mmm", "share_of_atoms": 0.375, "formation_energy_eV_per_atom": -0.313, "structure_is_by_analogy": true}, {"formula": "LaPdZn", "space_group": "Pnma", "share_of_atoms": 0.375, "formation_energy_eV_per_atom": -0.723, "structure_is_from": "the Materials Project"}, {"formula": "LaZn4", "space_group": "Cmcm", "share_of_atoms": 0.156, "formation_energy_eV_per_atom": -0.372, "structure_is_from": "the Materials Project"}, {"formula": "LaZn2", "space_group": "Imma", "share_of_atoms": 0.094, "formation_energy_eV_per_atom": -0.4, "structure_is_from": "the Materials Project"}], "energy_above_that_mixture_meV_per_atom": 16}, "notes_on_the_results": {"notes": ["No lower state came from starting with parallel or opposed spins."]}, "run_times": {"relaxation_and_ground_state": ["The learned potential PET-MAD, first guess at the structure, which DFT may not use (8 atoms): 11 s on 4 vCPUs (Intel Xeon).", "r²SCAN single point, 9 runs (8 atoms): from 11 s (240 k-points, light settings) to 38 s (600 k-points) on 4 vCPUs (AMD EPYC), summing to 3.2 min.", "r²SCAN single point, 4 runs (16 atoms, spin-polarised, light settings): from 18 s to 38 s (both of those: 120 k-points) on 16 vCPUs (AMD EPYC), summing to 1.7 min.", "r²SCAN relaxation (8 atoms, 240 k-points, 6 steps): 15 s on 16 vCPUs (AMD EPYC).", "r²SCAN single point with band energies (8 atoms, 288 k-points, bands at 244 k-points): 15 s on 16 vCPUs (AMD EPYC).", "Together these used 49 vCPU-minutes."]}}